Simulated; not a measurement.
{"formula": "HfTi2C2", "space_group": "R-3m", "property": "orbital make-up of the electronic states", "method": {"name": "r²SCAN, with Löwdin's projections of the states", "program": "our DFT code", "known_error": "In our tests on 61 crystals, our DFT code and VASP agreed within 0.05 eV on a centre and 1 point on a share nine times in ten, but another choice of orbitals often changes a share by 10 to 60% of itself, and typically moves a centre by 0.1 eV, or by 0.3 for an early metal's d and 0.7 for a metal's p."}, "notes": ["Our DFT code projects the states on free atoms' orbitals, made orthogonal by Löwdin's method, and our own script averages over energy, so counts and shares are approximate.", "A shell's centre is the mean energy of the middle 80% of its filled states, over all its element's atoms, and its marks are the means around their 10% and 90% points. Its count includes its share of the bonds, so a formally empty shell has one too.", "Energies are from the Fermi level, and states are counted down to −17 eV. A shell may have gaps between its marks, so its centre is a mean and needn't be a level. Weight in a distant band can pull a mark far out, and the centre too.", "Densities of states are of both spins, and are converged to about 5%, except beside narrow peaks and in dips. Those at the Fermi level are averaged over about 0.1 eV, so beside a steep edge they take in its tail.", "The rest of the states lies in shells that aren't named, such as most elements' outer s, or in no orbital, as between the atoms. Most metals' empty p shells aren't projected on, so their neighbours' counts and shares take in part of that weight.", "These states are calculated without spin–orbit coupling, which would split Hf 5d."], "structure": {"cell": {"a": 3.163, "c": 22.77}, "sites": [["Hf", "3a", 0, 0, 0], ["Ti", "6c", 0, 0, 0.2246], ["C", "6c", 0, 0, 0.3958]], "relaxed_in": "r²SCAN", "starting_structure": "a calculated one from the Alexandria database"}, "values": {"filled_shells": {"Hf 5d": {"electrons_per_atom": 2.9, "centre_eV": null, "lower_mark_eV": null, "upper_mark_eV": -0.8}, "Ti 3d": {"electrons_per_atom": 2.7, "centre_eV": -2.0, "lower_mark_eV": -5.8, "upper_mark_eV": -0.3}, "C 2p": {"electrons_per_atom": 3.4, "centre_eV": -3.27, "lower_mark_eV": -5.0, "upper_mark_eV": -2.0}}, "states_at_the_fermi_level_per_eV_per_atom": 0.55, "mean_states_per_eV_per_atom_in_ranges_from_the_fermi_level": {"−1.5 to 0 eV": 0.53, "−0.3 to 0 eV": 0.37, "0 to 0.3 eV": 0.71, "0 to 1.5 eV": 0.44}, "shares_at_the_fermi_level_percent": {"Ti 3d": 72, "Hf 5d": 9, "C 2p": 6, "the rest": 12}, "states_at_the_fermi_level_per_eV_per_atom_of_its_element": {"Hf 5d": 0.26, "Ti 3d": 1.0, "C 2p": 0.083}}, "ground_state": {"method": "r²SCAN", "program": "our DFT code", "energy_above_hull_meV_per_atom": 71, "magnetic_order": "none"}, "notes_on_the_results": {"notes": ["Part of Hf 5d lies far down, among the s bands, which pull its lower mark down to −10.6 eV, and can pull its centre too, which comes out at −3.85 eV, so neither is given as a value.", "Within 1.5 eV of the Fermi level the density of states, per eV and atom and averaged over about 0.1 eV, is highest (0.78) at +0.10 eV. It stays above half of that from −0.13 to +0.38 eV. Within 1.5 eV of the Fermi level it is lowest (0.092) at the lower end of that range."]}, "run_times": {"this_property": ["Our DFT code, r²SCAN single point with density of states (5 atoms, 13×13×13 k-mesh, 24×24×24 k-mesh for the density of states): 14 s on 16 vCPUs (AMD EPYC)."]}}